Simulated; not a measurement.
{"formula": "KV5Se8", "space_group": "Cm", "property": "a calculation that gave no result", "of": {"calculation": "magnetocrystalline anisotropy", "settings": {"functional": "r2SCAN", "self-consistent": false}}, "method": {"name": "magnetocrystalline anisotropy, for the crystal as relaxed in r²SCAN", "program": "dft"}, "notes": ["The remaining notes are on the crystal's structure and ground state.", "r²SCAN can choose the wrong magnetic order, or give one to a crystal that really has none."], "caution": "The crystal's structure or ground state is in some doubt; see the notes after the results.", "structure": {"cell": {"a": 18.821, "b": 3.675, "c": 8.963, "beta": 105.25}, "sites": [["K", "2a", 0, 0, 0], ["V", "2a", 0.1523, 0, 0.4875], ["V", "2a", 0.2192, 0, 0.8636], ["V", "2a", 0.5132, 0, 0.5004], ["V", "2a", 0.7951, 0, 0.1615], ["V", "2a", 0.8468, 0, 0.5268], ["Se", "2a", 0.0799, 0, 0.6773], ["Se", "2a", 0.2631, 0, 0.3493], ["Se", "2a", 0.3443, 0, 0.0199], ["Se", "2a", 0.4224, 0, 0.6832], ["Se", "2a", 0.5884, 0, 0.3127], ["Se", "2a", 0.6689, 0, 0.999], ["Se", "2a", 0.7409, 0, 0.6658], ["Se", "2a", 0.9305, 0, 0.3495]], "relaxed_in": "r²SCAN", "starting_structure": "a calculated one from the Materials Project"}, "ground_state": {"method": "r²SCAN", "program": "dft", "energy_above_hull_meV_per_atom": 0, "magnetic_order": "ferromagnetic", "kind_of_order_is_decided_in_this_method": false}, "notes_on_the_results": {"notes": ["The anisotropy is not settled, since spin–orbit coupling cants the spins or mixes the levels too strongly for second variation to hold. Second variation gives K = 4.92 MJ/m³, which isn't given as a value. Spin–orbit coupling is added to the collinear state by second variation. In r²SCAN the spin moments within atomic spheres are V3 1.81, V1 1.90, V5 1.86, V2 1.81, V4 1.90, Se1 −0.12, Se8 −0.09, Se2 −0.09, Se7 −0.08, Se3 −0.12, Se6 −0.13, Se4 −0.10, Se5 −0.11 μB. The net spin moment gives μ₀M = 0.39 T. Without spin–orbit coupling, and on a rough k-mesh, the gap is about 0.2 eV. The finest k-mesh has 480 points, with 166 empty bands and a smearing of 0.05 eV.", "The remaining notes are on the crystal's structure and ground state.", "The crystal's relaxation began in space group C2/m with 14 atoms in the primitive cell, and didn't keep that symmetry.", "The magnetic order is undecided, since an order that lay near or below parallel spins in rougher runs has no final run on this structure.", "Calculated moments can open a gap as narrow as this crystal's in one that is really a metal, as r²SCAN's do in TaSe₂, though a real gap may also be wider."]}, "run_times": {"this_calculation": ["r²SCAN single point with force-theorem magnetic anisotropy, 2 runs (14 atoms, 60 k-points, spin-polarised): 74 s and 5.1 min (480-point k-mesh for the non-self-consistent bands) on 16 vCPUs (AMD EPYC).", "pymatgen, Ewald sums of magnetic dipoles: 1 s on 4 vCPUs (AMD EPYC).", "Together these used 1.7 vCPU-hours."]}}